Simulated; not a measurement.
{"formula": "RbI", "space_group": "Fm-3m", "property": "relaxed structure and ground state", "method": {"name": "AM05", "program": "VASP 6.6.1", "in_general": "The crystal is relaxed with density functional theory in VASP, a plane-wave PAW code, using AM05, a GGA functional, with spin. DFT starts from a learned potential's guess (PET-MAD or PET-OMat) where that lies near the starting structure, and from the starting structure too where the guess goes far. A few collinear magnetic orders are tried wherever a moment survives, and the relaxation keeps the starting symmetry unless such an order lowers it. All this is at 0 K, for perfectly ordered crystals, without zero-point energy, spin–orbit coupling, a Hubbard U or long-range dispersion forces. VASP gives the energies, forces and stresses, and our own optimiser moves the atoms and the cell, with the stress corrected for the finite cutoff.", "caveats": ["Spin–orbit coupling, which is left out, may narrow this gap. In our tests on 207 iodides, pooled over methods from PBE and r²SCAN to hybrids and G₀W₀, it took 0.2 eV off the gap in the median, and up to 0.5."]}, "structure": {"cell": {"a": 7.452}, "sites": [["Rb", "4a", 0, 0, 0], ["I", "4b", 0.5, 0.5, 0.5]], "relaxed_in": "AM05", "starting_structure": "a measured one from the Crystallography Open Database", "before_relaxation": {"space_group": "Fm-3m", "cell": {"a": 7.329}, "sites": [["Rb", "4a", 0, 0, 0], ["I", "4b", 0.5, 0.5, 0.5]]}}, "values": {"volume_Å3_per_atom": 51.73, "density_g_per_cm3": 3.41, "formation_energy_eV_per_atom": -1.477, "band_gap_eV": 3.87, "least_direct_gap_eV": 3.87, "magnetic_order": "none"}, "measured": ["Measured at an unlisted temperature: a = 7.342 Å (Wyckoff, Crystal Structures, volume 1, 1963; COD 9008710). The relaxed volume is 4.6% larger.", "The calculation began from the structure of COD 9009738 (the Crystallography Open Database).", "That cell is probably in kX units, and so 0.2% too short, which makes its volume 0.6% too small."], "notes_on_the_results": {"notes": ["Relaxed RbI: space group Fm-3m, 2 atoms in the primitive cell, 51.73 Å³ per atom, 3.41 g/cm³", "Neighbours: Rb has 6 I at 3.73 Å [RbI₆ octahedron]. I has 6 Rb at 3.73 Å.", "Formation energy: −1.477 eV per atom, from bcc Rb (space group Im-3m) and solid I₂ (space group Cmce).", "Magnetism: no moments survive from a start with parallel spins.", "Band gap (AM05): 3.87 eV, direct, at Γ. Spin–orbit coupling, which is left out, may narrow this gap. In our tests on 207 iodides, pooled over methods from PBE and r²SCAN to hybrids and G₀W₀, it took 0.2 eV off the gap in the median, and up to 0.5."]}, "run_times": {"this_calculation": ["VASP, AM05 single point (2 atoms, 4×4×4 k-mesh, spin-polarised, light settings): 19 s on 16 vCPUs (AMD EPYC).", "The learned potential PET-OMat, finite-difference Hessian to precondition DFT's relaxation, 2 runs (2 atoms): 6 to 7 s each on 4 vCPUs (AMD EPYC).", "VASP, AM05 relaxation, 2 runs (2 atoms, 3 steps): 28 s (6×6×6 k-mesh) and 33 s (4×4×4 k-mesh) on 16 vCPUs.", "VASP, AM05 single point with band energies (2 atoms, 5×5×5 k-mesh, bands at 31 k-points): 17 s on 16 vCPUs (AMD EPYC).", "Together these used 27 vCPU-minutes."]}}